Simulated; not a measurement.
{"formula": "AlZr4N3", "space_group": "P6_3/mmc", "property": "relaxed structure and formation energy", "method": {"name": "r²SCAN", "program": "dft", "known_error": "On compounds other than oxides and halides in our tests, it missed measured formation enthalpies by 0.06 eV per atom and volumes by 1.6% on average. Its competing phases and elements may have used any of our builds. Put on one zero, their energies agreed within 0.13 meV per atom in nine of ten, but about one magnetic run in fifty ended in another state."}, "notes": ["A learned potential took the relaxation's first steps, and DFT finished it. No distortion of lower symmetry was looked for, except any that an order of spins or orbitals brings, so the crystal may be unstable against one.", "The hull is built from a list of measured and predicted phases of these elements, in the same method. Most of those were relaxed by a learned potential and then loosely by DFT, which in a few left the potential's cell as it was.", "In our tests the cohesive energies of 22 transition metals missed by 0.4 eV per atom on average, and a compound carries its elements' errors in proportion.", "The states at the Fermi level are averaged over about 0.1 eV.", "A label such as Zr1 counts that element's sites, in the structure's order.", "The formation energy is relative to fcc Al, ω-Zr (lower in r²SCAN than its usual form) and N₂ molecules.", "Our list of phases has no other structure of this formula, so none was compared."], "structure": {"cell": {"a": 3.238, "c": 25.047}, "sites": [["Al", "2c", "1/3", "2/3", 0.25], ["Zr", "4e", 0, 0, 0.1572], ["Zr", "4f", "1/3", "2/3", 0.0547], ["N", "2a", 0, 0, 0], ["N", "4f", "1/3", "2/3", 0.6053]], "relaxed_in": "r²SCAN", "before_relaxation": {"source": "a calculated one from the Open Quantum Materials Database", "space_group": "P6_3/mmc", "cell": {"a": 3.249, "c": 25.059}, "sites": [["Al", "2c", "1/3", "2/3", 0.25], ["Zr", "4e", 0, 0, 0.1575], ["Zr", "4f", "1/3", "2/3", 0.0547], ["N", "2a", 0, 0, 0], ["N", "4f", "1/3", "2/3", 0.6063]]}}, "values": {"formation_energy_eV_per_atom": -1.584, "energy_above_hull_meV_per_atom": 22, "cohesive_energy_eV_per_atom": 6.67, "band_gap_eV": 0.0, "states_at_fermi_level_per_eV_per_atom": 0.24, "unenhanced_sommerfeld_coefficient_mJ_per_K2_per_mol_of_atoms": 0.58, "density_g_per_cm3": 6.34, "volume_Å3_per_atom": 14.22, "magnetic_order": "none", "dimensions_of_bonding": 3, "is_polar": false, "nearest_neighbours_Å": {"Zr–N": 2.26, "Al–Zr": 2.98}, "neighbours": {"Al": "6 Zr at 2.98 Å and 6 Al at 3.24 Å [anticuboctahedron]", "Zr1": "3 N at 2.28 Å, 3 Al at 2.98 Å and 9 Zr (3 at 3.18 and 6 at 3.24 Å)", "Zr2": "6 N (3 at 2.26 and 3 at 2.32 Å) and 12 Zr (3 at 3.18, 6 at 3.24 and 3 at 3.32 Å) [ZrN₆ octahedron]", "N1": "6 Zr at 2.32 Å", "N2": "6 Zr (3 at 2.26 and 3 at 2.28 Å)"}, "lowest_mixture_of_other_formulas": [{"formula": "ZrN", "space_group": "P6_3/mmc", "share_of_atoms": 0.667, "formation_energy_eV_per_atom": -1.953, "structure_is_from": "our own calculations"}, {"formula": "Zr3AlN", "space_group": "Cmcm", "share_of_atoms": 0.208, "formation_energy_eV_per_atom": -1.095, "structure_is_from": "the Materials Project"}, {"formula": "ZrAl2", "space_group": "P6_3/mmc", "share_of_atoms": 0.125, "formation_energy_eV_per_atom": -0.607, "structure_is_from": "the Materials Project"}], "energy_above_that_mixture_meV_per_atom": 22}, "notes_on_the_results": {"notes": ["Through its 3 N, Zr1 shares edges with 3 Zr, and corners with 9 Zr (Zr–N–Zr 91 to 179°). Through its 6 N, Zr2 shares edges with 12 Zr, and corners with 6 Zr (Zr–N–Zr 179 to 180°). That count leaves out Al.", "The ZrN in the mixture lies 16 meV per atom below a measured form, which is in space group Fm-3m (COD 1538058).", "The relaxed crystal is itself among the listed phases, one built by analogy with a form of AlTi₄N₃.", "No lower state came from starting with parallel spins.", "It has no gap, as the valence and conduction bands overlap, by at least 0.57 eV."]}, "run_times": {"relaxation_and_ground_state": ["The learned potential PET-MAD, first guess at the structure, which DFT may not use (16 atoms): 13 s on 4 vCPUs (AMD EPYC).", "r²SCAN single point, 5 runs (16 atoms): from 11 s (49 k-points, spin-polarised) to 21 s (242 k-points, spin-polarised, light settings) on 4 vCPUs (AMD EPYC), summing to 75 s.", "r²SCAN relaxation (16 atoms, 288 k-points, 5 steps): 9 s on 16 vCPUs (AMD EPYC).", "r²SCAN single point with band energies, 2 runs (16 atoms, 288 k-points): 10 s (bands at 106 k-points) and 17 s (bands at 305 k-points) on 16 vCPUs (AMD EPYC).", "r²SCAN single point with band energies, 2 runs (16 atoms, 288 k-points): 16 s (bands at 17 k-points) and 17 s (bands at 18 k-points) on 4 vCPUs (AMD EPYC).", "Together these used 18 vCPU-minutes."]}}